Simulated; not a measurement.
{"formula": "PbNiIn2O6", "space_group": "R3", "property": "effective masses", "method": {"name": "r²SCAN+U without spin–orbit coupling or phonons, as the bare bands' conductivity masses, averaged over each edge's carriers at 300 K", "program": "The DFT code and BoltzTraP2 26.3.1"}, "notes": ["A carrier's mass is the harmonic mean over directions.", "The distance to the next band is the least at one k-point, among the states within 0.1 eV of the edge.", "The moments are held in their order, which a real crystal may have lost at 300 K. Another order, even of nearly the same energy, can halve or double a heavy mass.", "Values are capped at 50 mₑ. A heavier mass is only rough, and the interpolation's noise can make it far too light.", "These masses can depend strongly on the U, and with the same U two codes differed by a quarter in one of our tests. Real carriers in such a crystal may hop as small polarons, which are left out.", "The remaining notes are on the crystal's structure and ground state.", "In our tests on oxides of divalent Mn or Ni, the gap in r²SCAN with a U was mostly too narrow, by up to 1.8 eV.", "r²SCAN+U can choose the wrong magnetic order, or give one to a crystal that really has none."], "caution": "Some of these results are doubtful; see the notes after them.", "values": {"electron_mass_mₑ": 0.2, "electron_density_of_states_mass_mₑ": 0.19, "effective_density_of_conduction_states_at_300_K_per_cm3": 2.1e+18, "distance_to_the_next_conduction_band_of_its_spin_eV": 1.96, "hole_mass_mₑ": 7.4, "hole_masses_by_direction_mₑ": {"in the ab plane": 5.2, "along c": "over 50"}, "hole_density_of_states_mass_mₑ": 11, "effective_density_of_valence_states_at_300_K_per_cm3": 9.7e+20, "distance_to_the_next_valence_band_of_its_spin_eV": 0.0}, "structure": {"cell": {"a": 5.456, "c": 14.444}, "sites": [["Pb", "3a", 0, 0, 0], ["Ni", "3a", 0, 0, 0.495], ["In", "3a", 0, 0, 0.2824], ["In", "3a", 0, 0, 0.7879], ["O", "9b", 0.0374, 0.6796, 0.5594], ["O", "9b", 0.0433, 0.3757, 0.0618]], "relaxed_in": "r²SCAN+U (U = 2.4 eV on Ni)", "starting_structure": "a calculated one from the Alexandria database"}, "ground_state": {"method": "r²SCAN+U", "program": "dft", "energy_above_hull_meV_per_atom": 41, "magnetic_order": "antiferromagnetic"}, "notes_on_the_results": {"notes": ["Holes: 5.15 mₑ in the ab plane and 56 along c, with a harmonic mean of 7.38. Their density-of-states mass, with all bands and valleys, is 11.4 mₑ. Two bands of one spin meet at the edge, to within 5 meV.", "The gap of these bands, 0.82 eV, is well under HSE06's, 1.67, but HSE06 can overstate the gaps of such compounds, so either may be the nearer.", "The magnetic cell is twice as large as the crystal's primitive cell. That folds the bands, so the next band can be the same one, brought from another wavevector."], "on_the_method": {"known_error": "We have no test on magnets or on bands as narrow as its holes', whose masses depend strongly on the functional and the U, and whose real carriers often hop as small polarons."}}, "run_times": {"this_property": ["r²SCAN+U single point with band energies, 7 runs (20 atoms, 196 k-points, spin-polarised): from 19 s (bands at 1 k-point) to 2.7 min (bands at 320 k-points) on 16 vCPUs, summing to 9.4 min.", "BoltzTraP2, band interpolation and Boltzmann transport (20 atoms, 10 bands, 473 irreducible k-points): 25 s on 4 vCPUs (AMD EPYC).", "Together these used 2.5 vCPU-hours."]}}